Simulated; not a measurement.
{"material": "amorphous Ge₄₅Sb₁₁Se₂₉Te₁₅", "family": "selector and phase-change alloys", "design": {"base": "Ge", "second": "Sb", "second_percent": 11, "third": "Se", "third_percent": 29, "fourth": "Te", "fourth_percent": 15}, "nominal_atomic_percent": {"Ge": 45.0, "Sb": 11.0, "Se": 29.0, "Te": 15.0}, "method": "One cell of this glass, which learned potentials quenched from the melt and DFT then relaxed. One cell's values scatter about the glass's. The melts were cooled under a load, which was chosen to bring six trial glasses near their measured densities. So fast a quench leaves more disorder than a real glass has, and the composition may really crystallise or unmix. VASP then calculated the cells in r²SCAN+rVV10 at one k-point, without spin. A cell counts as relaxed if no force is over 0.15 eV/Å. A learned potential proposes how the ions follow a strain or a field, and directions in which it slides are pinned. That can leave one cell's modulus a fifth too high. The moduli are Voigt's averages, an upper bound. Neighbours are counted within 0.4 Å of the sum of their covalent radii but not across four-membered rings, and their means are over the atoms. The mean bond length averages each kind of bond's median. The formation energy is from the elements' crystals and molecules, whose runs had their own cutoff and k-meshes, with no correction. The electrons' responses are plain r²SCAN's. The spectrum is of independent electrons on a finer mesh, with the empty bands raised by HSE06's shift. Tauc's line is fitted where α is 100,000 to 400,000 per cm. The index is at 1550 nm, from that spectrum alone. The index leaves out the defects' absorption, below the Tauc gap or under 0.25 eV in r²SCAN. A nearly gapless cell's index can be a fifth from the others'.", "check_against_measurements": {"summary": "Against measurements on chalcogenide films and glasses, this method's mean error, and its root-mean-square error in a change, were: density 3% low and 4% (32 cases, and 1 with no value); Young's modulus 14% low and 20% (32 cases); index 7% high and 11% (18 cases); dielectric constant κ 4% high and 24% (8 cases, and 2 with no value); Tauc gap 22% low and 29% (27 cases). Over amorphous materials of all sorts, they were 1% high and 2% for 50 bond lengths, and 1% high and 13% for 53 coordination numbers. Between like materials the Tauc gap did no better than predicting no change. There were too few cases to judge dielectric constant κ. No formation energy or thermal conductivity was compared.", "properties": {"density": {"bar": "met", "least_change_taken_as_resolved": "10%"}, "Young's modulus": {"bar": "missed, with an error in a change of 20%, against a bar of 13% and 44% for predicting no change", "least_change_taken_as_resolved": "22%"}, "refractive index": {"bar": "missed, with an error in a change of 11%, against a bar of 3.5% and 22% for predicting no change", "least_change_taken_as_resolved": "13%"}, "mean bond length": {"bar": "missed, with an error in a change of 2.7% among films, against a bar of 2% and 22% for predicting no change", "least_change_taken_as_resolved": "4%"}, "mean coordination number": {"bar": "missed, with an error in a change of 13% (15% among films), against a bar of 10% and 69% for predicting no change", "least_change_taken_as_resolved": "17%"}}, "failed": {"Tauc gap, between like materials": "an error in a change of 29%, against a bar of 9% and 24% for predicting no change"}}, "doubts": ["Its gap in r²SCAN is under 0.25 eV on the spectrum's finer mesh, and defect levels often inflate such a cell's ε∞, which here is 15.5."], "atoms_in_the_cell": {"Ge": 44, "Sb": 10, "Se": 28, "Te": 15}, "density_g_per_cm3": 5.205, "youngs_modulus_gpa": 34.313, "mean_coordination": 3.031, "mean_bond_length_angstrom": 2.579, "formation_energy_ev_per_atom": -0.029, "static_dielectric_constant": 26.206, "refractive_index": 4.448, "tauc_gap_ev": 0.478, "bulk_modulus_gpa": 26.215, "shear_modulus_gpa": 13.384, "electronic_dielectric_constant": 15.505, "hse06_gap_between_levels_at_gamma_ev": 0.546, "failures": [], "structure_from_the_learned_potential": {"cubic_cell_side_angstrom": 14.084, "positions_angstrom": {"Ge": [[3.167, 11.841, 1.204], [11.905, 8.424, 3.658], [13.808, 12.397, 11.467], [9.114, 11.859, 8.042], [0.773, 5.338, 10.667], [11.365, 5.133, 11.616], [7.568, 1.851, 0.909], [4.97, 2.034, 0.973], [2.902, 4.312, 13.194], [7.804, 10.43, 6.465], [3.537, 0.438, 8.848], [5.344, 8.327, 2.11], [6.603, 11.913, 0.628], [6.109, 10.825, 10.735], [9.052, 7.222, 2.13], [8.01, 11.031, 4.06], [12.309, 12.941, 9.605], [2.206, 1.515, 3.733], [12.227, 5.31, 2.401], [3.028, 5.733, 4.684], [1.024, 13.256, 3.778], [5.471, 3.987, 9.431], [12.291, 13.319, 6.149], [9.626, 4.791, 13.344], [3.08, 7.76, 3.079], [3.271, 11.021, 7.933], [0.864, 11.142, 5.361], [6.849, 7.128, 5.639], [1.152, 9.349, 3.543], [5.562, 10.005, 7.552], [1.961, 3.736, 7.307], [4.956, 4.112, 5.344], [8.259, 6.927, 13.048], [6.182, 4.272, 12.19], [10.712, 3.691, 1.191], [6.073, 0.344, 8.711], [7.432, 12.645, 9.691], [6.012, 10.674, 2.685], [13.464, 7.238, 9.808], [1.325, 10.492, 11.247], [9.676, 8.296, 10.098], [6.805, 10.157, 13.008], [11.596, 12.274, 3.032], [12.15, 0.644, 12.697]], "Sb": [[10.657, 4.58, 9.063], [3.533, 13.256, 6.451], [1.057, 2.885, 9.649], [8.75, 13.5, 0.864], [0.86, 4.873, 3.174], [5.687, 7.784, 13.536], [10.677, 0.914, 10.366], [9.141, 13.415, 3.725], [1.06, 8.701, 13.344], [13.658, 10.059, 1.391]], "Se": [[3.341, 9.716, 0.077], [11.702, 1.513, 0.817], [4.655, 13.15, 14.004], [8.246, 2.832, 12.758], [12.837, 0.31, 4.015], [13.916, 13.493, 7.872], [4.84, 8.333, 5.973], [7.32, 2.356, 9.039], [3.948, 11.676, 3.429], [2.246, 6.056, 6.93], [8.8, 3.155, 2.534], [0.409, 0.543, 12.076], [14.048, 7.578, 4.666], [6.198, 8.794, 9.545], [0.869, 2.575, 5.499], [11.811, 7.561, 11.587], [4.179, 2.799, 7.343], [12.29, 11.088, 5.232], [8.305, 6.284, 10.641], [11.132, 10.948, 8.969], [8.743, 8.181, 6.562], [1.439, 2.675, 1.793], [12.128, 7.471, 1.25], [0.908, 12.642, 1.303], [6.787, 6.671, 3.248], [1.917, 6.448, 1.36], [9.302, 9.691, 2.509], [6.996, 4.893, 6.433]], "Te": [[0.712, 9.322, 8.966], [3.055, 6.345, 11.356], [11.984, 12.147, 13.309], [8.836, 13.207, 11.723], [4.915, 1.881, 3.735], [6.357, 13.583, 6.228], [10.482, 6.105, 4.26], [9.935, 0.083, 6.999], [5.174, 4.705, 0.602], [12.614, 2.626, 8.417], [13.606, 4.361, 12.765], [4.304, 2.401, 11.542], [11.898, 6.738, 7.808], [9.315, 9.411, 12.743], [3.624, 11.904, 10.534]]}}, "structure_relaxed_by_dft": {"cubic_cell_side_angstrom": 13.966, "positions_angstrom": {"Ge": [[3.052, 11.608, 1.263], [11.674, 8.244, 3.907], [13.796, 12.226, 11.425], [8.977, 12.013, 7.996], [0.893, 5.304, 10.479], [11.233, 5.107, 11.428], [7.421, 1.781, 0.8], [4.818, 1.846, 0.736], [2.721, 4.423, 13.347], [7.725, 10.528, 6.457], [3.402, 0.41, 9.034], [5.272, 8.22, 2.169], [6.578, 11.796, 0.746], [6.067, 10.853, 10.718], [8.987, 7.163, 2.102], [7.902, 11.0, 4.078], [12.303, 12.875, 9.58], [2.224, 1.267, 3.549], [12.197, 5.258, 2.383], [3.328, 5.45, 4.506], [0.973, 13.038, 3.789], [5.707, 4.41, 8.499], [12.172, 13.229, 6.152], [9.46, 4.666, 13.144], [3.028, 7.541, 3.106], [3.198, 11.037, 7.88], [0.768, 10.945, 5.371], [6.89, 7.162, 5.723], [1.084, 9.123, 3.579], [5.494, 10.028, 7.481], [2.289, 3.578, 7.14], [5.482, 3.928, 4.7], [8.107, 6.778, 12.867], [5.816, 4.253, 11.875], [10.535, 3.742, 1.178], [5.936, 0.545, 8.793], [7.344, 12.735, 9.715], [5.908, 10.545, 2.766], [13.43, 7.223, 9.662], [1.295, 10.204, 11.123], [9.499, 8.298, 9.984], [6.715, 10.087, 12.961], [11.365, 12.122, 3.073], [12.142, 0.668, 12.662]], "Sb": [[10.557, 4.586, 8.859], [3.395, 13.334, 6.499], [1.324, 2.773, 9.522], [8.747, 13.379, 0.919], [0.99, 4.567, 3.34], [5.586, 7.691, 13.475], [10.794, 1.07, 10.281], [8.954, 13.414, 3.793], [0.914, 8.394, 13.268], [13.474, 9.873, 1.442]], "Se": [[3.185, 9.638, 13.861], [11.568, 1.543, 0.868], [4.563, 12.952, 0.012], [8.015, 2.774, 12.531], [12.723, 0.265, 3.996], [13.892, 13.438, 7.783], [4.803, 8.224, 6.044], [7.272, 2.505, 9.062], [3.787, 11.429, 3.51], [2.292, 5.859, 6.694], [8.561, 3.165, 2.419], [0.572, 0.451, 12.113], [13.857, 7.354, 4.704], [6.109, 8.844, 9.491], [1.054, 2.324, 5.448], [11.728, 7.529, 11.44], [4.535, 2.816, 6.82], [12.072, 10.954, 5.331], [8.124, 6.251, 10.446], [10.966, 10.982, 8.914], [8.762, 8.347, 6.537], [1.486, 2.513, 1.648], [11.806, 7.582, 1.39], [0.843, 12.473, 1.333], [6.76, 6.633, 3.326], [1.77, 6.331, 1.366], [9.206, 9.666, 2.552], [7.35, 5.005, 6.608]], "Te": [[0.755, 9.317, 8.683], [3.077, 6.419, 11.422], [11.897, 12.002, 13.19], [8.849, 13.256, 11.688], [4.834, 1.336, 3.411], [6.222, 13.648, 6.287], [10.291, 5.889, 4.221], [9.894, 0.34, 7.047], [5.12, 4.594, 0.627], [12.613, 2.728, 8.226], [13.464, 4.253, 12.513], [3.873, 2.425, 11.499], [11.813, 6.8, 7.684], [9.205, 9.265, 12.698], [3.526, 11.873, 10.506]]}}, "run_times": ["melt and quench on a learned NEP in LAMMPS, and an anneal on PET-MAD-S 1.6, 6 runs (97 to 103 atoms): 1,157 to 1,234 s each on 4 vCPUs (AMD EPYC).", "r²SCAN+rVV10 relaxation in VASP, 6 runs (97 to 103 atoms): 301 to 1,877 s each on 16 vCPUs (AMD EPYC, Intel Xeon).", "r²SCAN response to a field in VASP, 4 runs (97 to 103 atoms): 1,417 to 3,755 s each on 16 vCPUs (AMD EPYC, Intel Xeon).", "r²SCAN+rVV10 force constants in VASP, 4 runs (97 to 103 atoms): 462 to 606 s each on 16 vCPUs (AMD EPYC).", "r²SCAN+rVV10 elastic constants in VASP, 6 runs (97 to 103 atoms): 677 to 1,508 s each on 16 vCPUs (AMD EPYC).", "HSE06 levels in VASP, 4 runs (97 to 103 atoms): 218 to 315 s each on 16 vCPUs (AMD EPYC).", "r²SCAN optical spectrum in VASP, 4 runs (97 to 103 atoms): 414 to 729 s each on 16 vCPUs (AMD EPYC, Intel Xeon)."]}